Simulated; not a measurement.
{"material": "CaPb₃ on ZnSe(001)", "family": "metallic compounds on III–V and II–VI semiconductors", "design": {"semiconductor": "ZnSe", "face": "(001)", "contact": "CaPb3"}, "name": "CaPb₃ on ZnSe(001)", "semiconductor": "ZnSe", "semiconductor_face": "(001)", "contact": "CaPb3", "contact_structure": "relaxed from COD 5910096", "contact_space_group": "Pm-3m", "spin": "none, so any magnetic order is left out", "terminating_element": null, "segregated_element": null, "method": "Periodic cells of alternating semiconductor and contact, each with two interfaces and its own orientation of the contact, which takes the strain. The learned potential PET-MAD chose each cell's endings and arrangement. Our DFT code then relaxed all but the semiconductor's middle in r²SCAN (PAW, 480 eV). A barrier joins r²SCAN's Fermi level to the bulk's HSE06 band edges through the electrostatic potential in that middle, with spin–orbit coupling in the valence edge. It and the interface energy are means of the cell's two interfaces. The interface energy is against the bulk semiconductor and the strained contact, whose strain energy is the learned potential's, at the chemical potentials given, which are in the middle of any range that is left free, and against the pure element for any added atoms. That with no reservoir has each cell at the potentials that favour it least, of those that the two crystals allow. A relaxation has settled once its forces are under 0.12 eV/Å and the next step promises under 0.03 eV, or once they are under 0.35 eV/Å and two steps have gained under 0.03 eV.", "check_against_measurements": {"summary": "This method failed its comparison with measurements on such contacts. Against 47 published barriers of cleanly laid contacts on III–V crystals, nearly all pure metals and two on an antimony-covered face, it was 0.30 eV off (root mean square), and 0.19 eV too low on average. The difference between two contacts on one crystal was 0.22 eV off, which is worse than the 0.17 eV of predicting none, though the difference between two semiconductors under one metal did beat that. These compounds, the ordered alloys and interface energies are unchecked. So these values are this method's, and aren't known to be a real contact's.", "properties": {}}, "notes": ["every interface is clean and at 0 K; the search lets the outer 3 to 4 Å of each crystal mix, which for a reactive metal can take up most or all of the contact, as that may be only 11 Å thick", "the search is short and can miss the lowest arrangement, and the barriers have no image lowering or band bending", "the k-mesh is shifted to leave out the zone's centre, so states at a band's very edge aren't sampled; a negative barrier means that the Fermi level lies in the band, and its size is rough", "VASP supplied the band edges' small steps from the k-mesh to the true extrema, and the spin–orbit shift", "the comparison with measurements above has no II–VI crystal; in a separate one, electron barriers on ZnS, ZnTe and CdTe were nearly 0.4 eV too low"], "caution": "Some of these results are doubtful; see the notes after them.", "electron_barrier_eV": 1.09, "hole_barrier_eV": 1.2, "hse06_band_gap_eV": 2.29, "interface_energy_J_per_m2": -0.54, "interface_energy_with_no_reservoir_J_per_m2": 0.34, "values_are": "means over the cells", "cells_without_a_result": 0, "barrier_standard_error_eV": 0.21, "barrier_standard_error_is": "from the difference between a cell's two interfaces", "chemical_potentials_against_the_elements_eV": {"Zn": -0.85, "Se": -0.85, "Ca": -0.8, "Pb": -0.27}, "cells": [{"contact_face": "(110)", "contact_strains_percent": [-0.1, -5.9], "area_angstrom2": 96.3, "formula": "Ca16Pb37Se57Zn48", "electron_barrier_eV": 1.09, "hole_barrier_eV": 1.2, "interface_energy_J_per_m2": -0.54, "rough_electron_barriers_at_the_semiconductors_upper_and_lower_faces_from_the_field_in_its_middle_eV": [0.87, 1.3], "k_mesh": [4, 2, 1], "largest_force_eV_per_angstrom": 0.075, "relaxation_settled": true, "thickest_mixed_layer_angstrom": 4.2, "contact_atoms": 53, "contact_atoms_over_3.6_angstrom_from_the_semiconductors": 32, "structure_from_the_learned_potential": {"lattice_angstrom": [[8.015, 0.0, 0.0], [0.0, 12.022, 0.0], [-0.762, 4.378, 42.606]], "species": ["Pb", "Pb", "Pb", "Pb", "Pb", "Pb", "Se", "Pb", "Se", "Ca", "Pb", "Zn", "Ca", "Se", "Ca", "Se", "Se", "Se", "Se", "Se", "Zn", "Zn", "Zn", "Zn", "Zn", "Se", "Se", "Se", "Se", "Se", "Se", "Zn", "Zn", "Zn", "Zn", "Zn", "Zn", "Se", "Se", "Se", "Se", "Se", "Se", "Zn", "Zn", "Zn", "Zn", "Zn", "Zn", "Se", "Se", "Se", "Se", "Se", "Se", "Zn", "Zn", "Zn", "Zn", "Zn", "Zn", "Se", "Se", "Se", "Se", "Se", "Se", "Zn", "Zn", "Zn", "Zn", "Zn", "Zn", "Se", "Se", "Se", "Se", "Se", "Se", "Zn", "Zn", "Zn", "Zn", "Zn", "Zn", "Se", "Se", "Se", "Se", "Se", "Se", "Zn", "Zn", "Zn", "Zn", "Zn", "Zn", "Se", "Se", "Se", "Se", "Se", "Se", "Zn", "Zn", "Zn", "Zn", "Zn", "Zn", "Se", "Se", "Se", "Se", "Se", "Se", "Ca", "Ca", "Ca", "Ca", "Pb", "Pb", "Se", "Pb", "Pb", "Pb", "Pb", "Pb", "Pb", "Pb", "Pb", "Pb", "Ca", "Ca", "Ca", "Pb", "Pb", "Pb", "Pb", "Pb", "Pb", "Pb", "Pb", "Pb", "Ca", "Ca", "Ca", "Pb", "Pb", "Pb", "Pb", "Pb", "Pb", "Pb", "Pb", "Pb", "Ca", "Ca", "Ca"], "cartesian_positions_angstrom": [[0.134, 10.568, -15.967], [5.138, 8.64, -15.807], [2.733, 6.526, -15.838], [2.41, 0.996, -15.713], [7.839, 4.765, -15.689], [5.145, 3.032, -15.574], [5.981, 0.372, -14.42], [2.37, 3.701, -13.855], [6.525, 6.963, -14.029], [0.692, 0.056, -13.01], [0.992, 7.846, -12.88], [4.518, 0.167, -12.538], [6.107, 4.264, -12.38], [3.283, 10.23, -12.139], [5.45, 8.472, -11.339], [7.806, 9.976, -11.439], [0.012, 2.221, -11.373], [4.103, 2.188, -11.362], [4.04, 5.992, -11.247], [-0.016, 5.984, -11.032], [1.862, 10.114, -10.033], [2.009, 2.093, -9.929], [6.112, 1.844, -9.817], [2.084, 5.984, -9.77], [5.898, 5.967, -9.535], [6.004, 11.814, -8.634], [1.998, 0.041, -8.566], [2.025, 8.116, -8.543], [5.962, 8.104, -8.475], [2.054, 3.992, -8.393], [6.04, 3.878, -8.39], [4.082, -0.004, -7.183], [7.935, -0.008, -7.178], [8.008, 8.062, -7.13], [3.996, 8.063, -7.06], [0.039, 3.992, -7.0], [4.039, 3.972, -6.983], [4.008, 1.946, -5.647], [4.004, 6.03, -5.654], [3.999, 10.058, -5.656], [0.002, 1.958, -5.657], [0.006, 6.048, -5.675], [0.003, 10.039, -5.673], [6.011, 10.018, -4.25], [6.011, 2.004, -4.25], [6.011, 6.011, -4.25], [2.004, 10.018, -4.25], [2.004, 2.004, -4.25], [2.004, 6.011, -4.25], [6.011, 12.022, -2.834], [6.011, 4.007, -2.834], [6.011, 8.014, -2.834], [2.004, 12.022, -2.834], [2.004, 4.007, -2.834], [2.004, 8.014, -2.834], [0.0, 8.014, -1.417], [0.0, 0.0, -1.417], [0.0, 4.007, -1.417], [4.007, 8.014, -1.417], [4.007, 0.0, -1.417], [4.007, 4.007, -1.417], [0.0, 10.018, 0.0], [0.0, 2.004, 0.0], [0.0, 6.011, 0.0], [4.007, 10.018, 0.0], [4.007, 2.004, 0.0], [4.007, 6.011, 0.0], [2.004, 6.011, 1.417], [2.004, 10.018, 1.417], [2.004, 2.004, 1.417], [6.011, 6.011, 1.417], [6.011, 10.018, 1.417], [6.011, 2.004, 1.417], [2.004, 8.014, 2.834], [2.004, 12.022, 2.834], [2.004, 4.007, 2.834], [6.011, 8.014, 2.834], [6.011, 12.022, 2.834], [6.011, 4.007, 2.834], [4.007, 4.007, 4.25], [4.007, 8.014, 4.25], [4.007, 0.0, 4.25], [0.0, 4.007, 4.25], [0.0, 8.014, 4.25], [0.0, 0.0, 4.25], [4.011, 6.006, 5.652], [4.004, 10.029, 5.681], [4.012, 1.998, 5.697], [-0.014, 6.004, 5.652], [0.004, 10.027, 5.679], [-0.011, 1.999, 5.696], [1.998, 5.991, 7.019], [6.006, 5.963, 7.06], [6.013, 10.085, 7.083], [2.004, 10.08, 7.1], [2.0, 1.958, 7.102], [6.008, 1.989, 7.142], [6.005, 8.007, 8.414], [1.998, 7.992, 8.424], [1.989, 4.02, 8.464], [5.982, 4.026, 8.553], [6.024, -0.006, 8.596], [2.009, 0.004, 8.601], [4.006, 7.963, 9.777], [8.002, 8.031, 9.774], [0.039, 4.028, 9.891], [3.91, 3.988, 9.929], [4.022, -0.006, 10.041], [0.011, 0.001, 10.053], [3.972, 9.876, 11.349], [7.996, 6.064, 11.391], [0.029, 9.893, 11.404], [3.992, 6.056, 11.428], [7.98, 2.113, 11.441], [4.063, 2.041, 11.428], [6.011, 8.067, 12.328], [1.996, 7.994, 12.416], [5.929, 4.008, 12.541], [2.042, 2.553, 13.348], [6.62, 0.009, 13.651], [4.059, 10.026, 14.627], [4.072, 3.97, 14.835], [7.834, 6.268, 14.898], [1.386, 11.738, 15.379], [4.715, 6.861, 15.5], [7.187, 9.37, 15.668], [7.384, 2.757, 15.737], [4.426, 1.112, 15.857], [7.196, 6.002, 17.89], [1.771, 2.023, 17.718], [4.483, 10.041, 17.8], [4.42, 4.067, 17.664], [7.083, 12.047, 17.835], [1.844, 8.112, 17.365], [4.468, 1.058, 19.578], [7.121, 3.063, 19.444], [7.212, 9.029, 19.428], [1.802, 11.088, 19.448], [1.829, 5.082, 19.57], [4.458, 7.074, 19.395], [4.472, 4.059, 21.374], [7.151, 12.038, 21.361], [1.838, 8.007, 21.266], [1.758, 2.056, 21.335], [4.49, 10.036, 21.312], [7.144, 6.032, 21.343], [1.862, 11.102, 23.161], [4.51, 1.124, 23.174], [4.49, 7.022, 23.088], [7.188, 9.019, 23.058], [7.12, 3.124, 23.319], [1.802, 5.044, 23.203], [1.854, 2.024, 24.882], [4.526, 10.132, 24.94], [7.129, 6.081, 25.077], [7.202, 11.99, 24.895], [1.853, 8.052, 24.794], [4.404, 4.257, 25.384]]}, "structure_relaxed_in_r2scan": {"lattice_angstrom": [[8.015, 0.0, 0.0], [0.0, 12.022, 0.0], [-0.785, 4.594, 42.559]], "species": ["Pb", "Pb", "Pb", "Pb", "Pb", "Pb", "Se", "Pb", "Se", "Ca", "Pb", "Zn", "Ca", "Se", "Ca", "Se", "Se", "Se", "Se", "Se", "Zn", "Zn", "Zn", "Zn", "Zn", "Se", "Se", "Se", "Se", "Se", "Se", "Zn", "Zn", "Zn", "Zn", "Zn", "Zn", "Se", "Se", "Se", "Se", "Se", "Se", "Zn", "Zn", "Zn", "Zn", "Zn", "Zn", "Se", "Se", "Se", "Se", "Se", "Se", "Zn", "Zn", "Zn", "Zn", "Zn", "Zn", "Se", "Se", "Se", "Se", "Se", "Se", "Zn", "Zn", "Zn", "Zn", "Zn", "Zn", "Se", "Se", "Se", "Se", "Se", "Se", "Zn", "Zn", "Zn", "Zn", "Zn", "Zn", "Se", "Se", "Se", "Se", "Se", "Se", "Zn", "Zn", "Zn", "Zn", "Zn", "Zn", "Se", "Se", "Se", "Se", "Se", "Se", "Zn", "Zn", "Zn", "Zn", "Zn", "Zn", "Se", "Se", "Se", "Se", "Se", "Se", "Ca", "Ca", "Ca", "Ca", "Pb", "Pb", "Se", "Pb", "Pb", "Pb", "Pb", "Pb", "Pb", "Pb", "Pb", "Pb", "Ca", "Ca", "Ca", "Pb", "Pb", "Pb", "Pb", "Pb", "Pb", "Pb", "Pb", "Pb", "Ca", "Ca", "Ca", "Pb", "Pb", "Pb", "Pb", "Pb", "Pb", "Pb", "Pb", "Pb", "Ca", "Ca", "Ca"], "cartesian_positions_angstrom": [[0.052, 10.522, -16.079], [4.895, 8.821, -15.05], [2.933, 6.337, -15.903], [2.363, 0.891, -15.639], [7.959, 4.269, -15.849], [5.038, 3.011, -15.594], [5.82, 0.306, -14.458], [2.396, 3.642, -13.881], [6.859, 6.777, -14.669], [0.463, -0.037, -13.009], [0.947, 7.795, -12.976], [4.289, 0.374, -12.62], [6.114, 4.318, -12.437], [3.022, 10.431, -12.207], [4.972, 9.202, -10.478], [7.571, 9.786, -11.509], [-0.052, 2.17, -11.381], [4.078, 2.315, -11.289], [4.263, 6.362, -11.329], [0.163, 5.861, -11.152], [1.551, 10.157, -10.092], [1.943, 2.132, -9.953], [6.075, 1.876, -9.815], [2.281, 6.007, -9.905], [6.12, 6.059, -9.702], [5.915, 11.807, -8.648], [1.913, 0.048, -8.6], [2.117, 8.156, -8.618], [6.12, 7.977, -8.272], [2.089, 4.05, -8.443], [6.066, 3.95, -8.451], [3.994, -0.009, -7.181], [7.889, -0.012, -7.185], [8.192, 8.054, -7.042], [4.046, 8.028, -7.016], [0.057, 4.011, -7.055], [4.072, 3.974, -7.034], [4.004, 1.952, -5.671], [4.001, 6.0, -5.646], [3.997, 10.052, -5.66], [-0.005, 1.972, -5.688], [0.034, 6.025, -5.654], [0.016, 10.06, -5.663], [6.011, 10.018, -4.25], [6.011, 2.004, -4.25], [6.011, 6.011, -4.25], [2.004, 10.018, -4.25], [2.004, 2.004, -4.25], [2.004, 6.011, -4.25], [6.011, 12.022, -2.834], [6.011, 4.007, -2.834], [6.011, 8.014, -2.834], [2.004, 12.022, -2.834], [2.004, 4.007, -2.834], [2.004, 8.014, -2.834], [0.0, 8.014, -1.417], [0.0, 0.0, -1.417], [0.0, 4.007, -1.417], [4.007, 8.014, -1.417], [4.007, 0.0, -1.417], [4.007, 4.007, -1.417], [0.0, 10.018, 0.0], [0.0, 2.004, 0.0], [0.0, 6.011, 0.0], [4.007, 10.018, 0.0], [4.007, 2.004, 0.0], [4.007, 6.011, 0.0], [2.004, 6.011, 1.417], [2.004, 10.018, 1.417], [2.004, 2.004, 1.417], [6.011, 6.011, 1.417], [6.011, 10.018, 1.417], [6.011, 2.004, 1.417], [2.004, 8.014, 2.834], [2.004, 12.022, 2.834], [2.004, 4.007, 2.834], [6.011, 8.014, 2.834], [6.011, 12.022, 2.834], [6.011, 4.007, 2.834], [4.007, 4.007, 4.25], [4.007, 8.014, 4.25], [4.007, 0.0, 4.25], [0.0, 4.007, 4.25], [0.0, 8.014, 4.25], [0.0, 0.0, 4.25], [4.014, 6.005, 5.652], [4.005, 10.033, 5.68], [4.015, 2.0, 5.694], [-0.012, 6.003, 5.649], [0.01, 10.03, 5.674], [-0.01, 2.002, 5.69], [1.999, 5.992, 7.02], [6.011, 5.954, 7.063], [6.018, 10.099, 7.078], [2.005, 10.09, 7.104], [2.0, 1.961, 7.099], [6.013, 1.996, 7.142], [6.019, 8.014, 8.389], [2.002, 7.998, 8.416], [1.992, 4.021, 8.464], [5.994, 4.021, 8.556], [6.038, 0.007, 8.589], [2.001, 0.015, 8.596], [4.027, 7.971, 9.753], [8.003, 8.042, 9.768], [0.054, 4.033, 9.91], [3.911, 3.992, 9.928], [4.029, 0.011, 10.016], [0.01, 0.02, 10.073], [3.99, 9.895, 11.306], [7.991, 6.08, 11.38], [0.045, 9.909, 11.388], [4.014, 6.076, 11.398], [7.992, 2.125, 11.468], [4.073, 2.043, 11.411], [6.022, 8.098, 12.31], [2.011, 8.006, 12.344], [5.921, 4.012, 12.528], [2.09, 2.408, 13.388], [6.714, 0.013, 13.809], [4.061, 10.004, 14.546], [4.078, 3.941, 14.832], [7.852, 6.285, 14.938], [1.405, 11.599, 15.55], [4.697, 6.82, 15.522], [7.126, 9.39, 15.711], [7.331, 2.711, 15.858], [4.48, 0.981, 15.918], [7.143, 6.03, 17.895], [1.801, 1.979, 17.801], [4.495, 10.001, 17.714], [4.383, 4.036, 17.66], [7.09, 12.007, 17.927], [1.796, 8.109, 17.394], [4.474, 1.057, 19.596], [7.173, 3.082, 19.356], [7.179, 9.018, 19.488], [1.82, 11.111, 19.475], [1.796, 5.058, 19.656], [4.44, 7.078, 19.396], [4.502, 3.986, 21.356], [7.126, 12.054, 21.398], [1.81, 8.018, 21.284], [1.772, 2.041, 21.358], [4.462, 10.036, 21.231], [7.068, 6.06, 21.305], [1.817, 11.16, 23.208], [4.495, 1.141, 23.126], [4.468, 7.125, 23.187], [7.188, 9.1, 22.965], [7.174, 3.037, 23.207], [1.822, 5.047, 23.099], [1.882, 1.953, 25.045], [4.48, 10.08, 24.732], [7.168, 5.971, 24.874], [7.108, 12.006, 25.197], [1.757, 8.08, 24.736], [4.315, 4.28, 25.302]]}}], "notes_on_the_results": {"notes": ["in cell 1 the two interfaces together are rich in the semiconductor's anions, as the search could choose among a face's endings and add atoms; a real contact with fewer to draw on could have another barrier", "in its cell the two crystals have mixed, so the interface isn't abrupt: the barrier there is that of the mixed layer found, and not of the contact's own crystal and face, and the interface energy includes the heat of that reaction, as far as this thin cell and short search let it go", "the search could add or remove atoms at the chemical potentials given, as if from a reservoir, and the interface energy includes what that gained; had the two crystals been their only source, with pure elements left over, the same cells would give 0.34 J/m², or less if those elements reacted in turn", "the calculated gap is 0.2 to 0.4 eV narrower than the measured one"]}, "run_times": ["structure search with the learned potential PET-MAD (158 atoms): 712 s on 16 vCPUs (AMD EPYC).", "r²SCAN relaxation in our DFT code (158 atoms): 765 s on 60 vCPUs (AMD EPYC).", "r²SCAN single point in our DFT code (158 atoms): 425 s on 60 vCPUs (AMD EPYC)."]}